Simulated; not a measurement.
{"formula": "Cu3Ag", "space_group": "P4/nmm", "property": "optical response and colour of a metal", "method": {"name": "r²SCAN", "program": "dft", "known_error": "In our tests on 21 metals, its reflectance near 633 nm missed the measured one by 4 percentage points in the median, but by 19 to 28 in copper, TiN and AuAl₂, and in an earlier test by 38 in VN."}, "notes": ["The spectrum is that of independent particles, without local fields or spin–orbit coupling. The free electrons' damping isn't calculated, but taken as 0.1 eV. The transitions between bands are smeared by 0.1 eV, and their lifetimes, which would smooth peaks and dips, are left out.", "A reflectance is a flat surface's at normal incidence, and the colour is that of its mirror reflection in daylight. They and ε are means over polarisations. The film is free-standing and has that mean ε, and the sunlight is AM1.5G. The sphere is far smaller than the wavelength, and a value for a range is a mean over photon energy.", "r²SCAN puts the filled d bands of Cu and Ag too high, so any transitions from them begin too low, in a true metal by some tenths of an eV.", "The lowest plasmon is taken as the first energy at which ε₁ rises through zero with an ε₂ under 2, or under 5 if that zero is sharp."], "caution": "The crystal's structure or ground state is in some doubt; see the notes after the results.", "values": {"unscreened_plasma_energy_of_free_electrons_eV": 8.8, "least_unscreened_plasma_energy_over_polarisations_eV": 8.43, "polarisation_of_plasmon_and_onset": "none, as they are those of the mean ε", "lowest_plasmon_eV": null, "interband_onset_eV": null, "reflectance_percent": {"450 nm": 64, "550 nm": 70, "633 nm": 78, "650 nm": 80}, "permittivity_at_633_nm": {"ε1": -12, "ε2": 6.8}, "interband_ε2": {"0.5 eV": 17, "0.75 eV": 12, "1 eV": 5.1, "1.25 eV": 2.3, "1.5 eV": 1.7, "2 eV": 6.1, "3 eV": 5.2, "5 eV": 5.4}, "plasmonic_quality_−ε1/ε2_at_633_nm": 1.8, "colour_CIELAB": {"L*": 87, "a*": 2, "b*": 6, "C*": 6}, "sunlight_absorbed_by_an_opaque_piece_percent": 17, "daylight_through_a_10_nm_film_percent": 41, "width_of_hyperbolic_range_eV": 0.0, "absorption_of_a_small_sphere_in_water_um2_per_um3": {"400 to 700 nm": 28, "700 to 1350 nm": 1.1}, "mean_interband_ε2_from_800_to_2500_nm": 6.7}, "structure": {"origin_choice": 2, "cell": {"a": 2.772, "c": 13.468}, "sites": [["Cu", "2c", 0.25, 0.25, 0.056], ["Cu", "2c", 0.25, 0.25, 0.2796], ["Cu", "2c", 0.25, 0.25, 0.8324], ["Ag", "2c", 0.25, 0.25, 0.5814]], "relaxed_in": "r²SCAN", "starting_structure": "a calculated one from the Open Quantum Materials Database"}, "ground_state": {"method": "r²SCAN", "program": "dft", "energy_above_hull_meV_per_atom": 57, "magnetic_order": "none"}, "notes_on_the_results": {"notes": ["The free electrons' plasma energy is 8.80 eV (9.0 across c and 8.4 along c). The mean ε₁ first rises through zero at 8.34 eV, but with an ε₂ of 2.2 that is too damped to count as a plasmon. With such a loss a zero counts only if its width is under a fifth of its energy, and this one's width is more than that energy. The mean ε has no plasmon up to 21 eV.", "Up to 8 eV, the mean ε₂ of the transitions between bands has local peaks of 7.1 at 2.3 eV and 5.6 at 4.7 eV. It is already over 1 at 0.3 eV, the lowest energy that is looked at, so no onset is given.", "At 633 nm, depending on the polarisation, it reflects 80% across c and 73% along c, a contrast of 7 points.", "Between 0.5 and 5 eV, a small sphere of it in water absorbs with its most prominent peak at 3.84 eV, where its cross-section for each volume is 83 μm² per μm³ and ε is −2.1 + 4.2i for the polarisation that absorbs most. The sphere's plasmon needs ε₁ near −3.5 and a small ε₂.", "From 4.27 eV to 4.35 eV, ε₁ is negative for one polarisation and positive for another. But to count as hyperbolic it has to be larger in size than ε₂ in both, and no such range is 0.05 eV wide. Within that stretch it comes nearest at 4.32 eV, where ε is −0.53 + 5.3i across c and 0.03 + 5.1i along c.", "The remaining notes are on the crystal's structure and ground state.", "The crystal's relaxation began in space group Pmmn with 8 atoms in the primitive cell, and ended within 0.03 Å of the higher symmetry of space group P4/nmm.", "Learned potentials relaxed some other structures of this formula and put them higher, and DFT didn't calculate them, so one may still be lower."]}, "run_times": {"this_property": ["r²SCAN single point with independent-particle optics (8 atoms, 624 k-points, 34 empty bands): 38 min on 4 vCPUs (AMD EPYC)."]}}